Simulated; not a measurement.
{"formula": "KCrF3", "space_group": "I4/mcm", "property": "band gap", "method": {"name": "HSE06, without phonons or spin–orbit coupling", "program": "dft", "known_error": "In our tests on 44 magnetic insulators of 3d metals, HSE06 missed the measured gap, mostly an edge of absorption, by 0.7 eV on average, and was usually too wide."}, "notes": ["Whether the gap is direct is judged in the zone of the magnetic cell, which is twice as large as the crystal's primitive cell and folds its bands.", "Excitations within a partly filled d shell can absorb light far below this gap.", "The remaining notes are on the crystal's structure and ground state.", "r²SCAN+U can choose the wrong magnetic order, or give one to a crystal that really has none."], "caution": "The crystal's structure or ground state is in some doubt; see the notes after the results.", "structure": {"cell": {"a": 6.055, "c": 8.004}, "sites": [["K", "4a", 0, 0, 0.25], ["Cr", "4d", 0, 0.5, 0], ["F", "4b", 0, 0.5, 0.25], ["F", "8h", 0.2297, 0.7297, 0]], "relaxed_in": "r²SCAN+U (U = 1 eV on Cr)", "starting_structure": "a measured one from the Crystallography Open Database"}, "values": {"band_gap_eV": 3.5, "gap_type": "indirect, but nearly direct", "least_direct_gap_eV": 3.53, "sizes_of_the_largest_moments_within_atomic_spheres_μB": {"Cr": 3.11}}, "measured": ["Measured on KCrF3 (C2/m): ordered moment 3.34 μB (for Cr, at 10 K, by neutron diffraction, on a polycrystal).", "Measured on KCrF3 (monoclinic perovskite (I112/m), C2/m): ordered moment 3.34 μB (for Cr, 10 K, neutron powder diffraction)."], "ground_state": {"method": "r²SCAN+U", "program": "dft", "energy_above_hull_meV_per_atom": 46, "band_gap_eV": 1.99, "magnetic_order": "antiferromagnetic"}, "notes_on_the_results": {"notes": ["The remaining notes are on the crystal's structure and ground state.", "The lowest calculated mixture of competing phases rests on the fitted energy of Cr, with which that metal's compounds are usually off by 0.1 eV for each of its atoms, and seldom by over 0.3. Alloys and other metal-rich compounds of Cr are left out in r²SCAN+U, and one of them might lower the mixture."]}, "run_times": {"this_property": ["HSE06 single point with band energies (20 atoms, 32 k-points, bands at 2 k-points, spin-polarised): 66 s on 16 vCPUs (AMD EPYC)."]}}